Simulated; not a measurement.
{"formula": "Gd(NO3)(OH)2", "space_group": "P2_1", "property": "surface energy and band edges", "of": {"face": "(0 0 1)", "termination": "O (out of NO2), with NO (out of NO2) at 1.09 Å and O at 2.17 Å beneath it as cut"}, "method": {"name": "r²SCAN+rVV10 on a slab, with HSE06 for the band edges that are marked so", "program": "dft", "known_error": "Magnets with a gap are untested, and on ten faces of other crystals ionisation energies were on average 0.8 eV too low in r²SCAN and 0.4 eV off in HSE06, and up to 1.7 and 1.1 too low."}, "notes": ["The slab was started in the crystal's magnetic order, and no other was tried at the face.", "The band edges are the crystal's own, and leave out the face's states in the gap.", "Layers, chains or molecules can stay where the learned potential left them, with forces under the limit, so the outer atoms' moves are unsure.", "The moments are sizes, for each element's outermost atoms, however deep those lie. Each is within a sphere whose radius is about 0.4 of its atom's shortest bond, so a change in that bond at the face changes the value by that alone.", "The cut isn't flat, but goes round some atoms.", "The cut breaks only hydrogen bonds, 8.6 H···O (1.85 Å) per nm², for the two new faces together.", "The slab's atoms weren't shaken in DFT, so any distortion that orders the orbitals at the face may have been missed. In our tests with a U on six faces whose ions have a choice of orbitals, shaking lowered two surface energies, by 12 and 23%.", "The slab is bare and stoichiometric. A learned potential (PET-OMat, with Tb for Gd) chose its cut and starting positions, from which r²SCAN+rVV10 relaxed it, with its middle held. A reconstruction may have been missed.", "The remaining notes are on the crystal's structure and ground state.", "The gap in r²SCAN+rVV10 is typically 20 to 30% too narrow, by our tests.", "r²SCAN+rVV10 can choose the wrong magnetic order, or give one to a crystal that really has none."], "structure": {"cell": {"a": 6.245, "b": 3.71, "c": 7.663, "beta": 97}, "sites": [["Gd", "2a", 0.2362, 0, 0.4059], ["N", "2a", 0.28, 0.3772, 0.0686], ["H", "2a", 0.0999, 0.9968, 0.7613], ["H", "2a", 0.3337, 0.4795, 0.6909], ["O", "2a", 0.0229, 0.0049, 0.6437], ["O", "2a", 0.1546, 0.115, 0.0773], ["O", "2a", 0.3138, 0.5116, 0.9296], ["O", "2a", 0.3742, 0.4974, 0.2146], ["O", "2a", 0.3766, 0.4942, 0.574]], "relaxed_in": "r²SCAN+rVV10", "starting_structure": "a measured one from the Crystallography Open Database", "slab": {"atoms": 108, "thickness_A": 22.8, "surface_cell": {"a": 6.24, "b": 7.42, "gamma": 90.0}}}, "values": {"surface_energy_J_per_m2": 0.42, "cleavage_energy_meV_per_A2": 52.5, "ionisation_energy_eV": 8.96, "electron_affinity_eV": 4.84, "ionisation_energy_hse06_eV": 9.9, "electron_affinity_hse06_eV": 4.33, "gap_at_face_eV": 3.71, "filled_surface_states_above_valence_top_eV": 0.4, "tensile_surface_stress_averaged_over_directions_N_per_m": 0.3, "outer_atoms_move_out_from_slab_middle_A": {"O": 0.07}, "moment_within_spheres_of_topmost_atoms_μB": {"Gd": 6.89}, "their_moment_within_spheres_in_the_crystal_μB": {"Gd": 6.89}}, "ground_state": {"method": "r²SCAN+rVV10", "program": "dft", "energy_above_hull_meV_per_atom": 0, "magnetic_order": "antiferromagnetic"}, "run_times": {"this_property": ["The learned potential PET-OMat, first guess at the structure, which DFT may not use (36 atoms): 14 s on 4 vCPUs (AMD EPYC).", "The learned potential PET-OMat, screening and relaxations of candidate slabs, 5 runs: from 11 s (at most 96 atoms) to 14 min (at most 200 atoms, 10 faces) on 16 vCPUs (AMD EPYC), summing to 28 min.", "r²SCAN+rVV10 relaxation in a fixed cell, 8 runs (spin-polarised, cell with vacuum): from 84 s (72 atoms, 9 k-points, 7 steps) to 10 min (108 atoms, 6 k-points, 20 steps) on 16 vCPUs, summing to 31 min.", "r²SCAN+rVV10 single point, 14 runs (spin-polarised): from 20 s (36 atoms, 45 k-points) to 3.0 min (144 atoms, 9 k-points, cell with vacuum) on 16 vCPUs (AMD EPYC), summing to 19 min.", "r²SCAN+rVV10 single point (36 atoms, 48 k-points, spin-polarised): 30 s on 16 vCPUs (AMD EPYC).", "r²SCAN+rVV10 single point with band energies, 6 runs (spin-polarised): from 13 s (36 atoms, 16 k-points, bands at 1 k-point) to 6.2 min (144 atoms, 9 k-points, bands at 17 k-points, cell with vacuum) on 16 vCPUs (AMD EPYC), summing to 18 min.", "HSE06 single point with band energies (36 atoms, 16 k-points, bands at 6 k-points, spin-polarised): 2.0 min on 16 vCPUs (AMD EPYC).", "HSE06 single point, 4 runs (4 k-points, spin-polarised, cell with vacuum): from 95 s (72 atoms) to 4.7 min (108 atoms) on 16 vCPUs (AMD EPYC), summing to 12 min.", "Together these used 30 vCPU-hours.", "These runs were for 4 cuts of its faces together."]}}